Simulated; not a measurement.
{"formula": "CoRuGa2", "space_group": "P4/mmm", "property": "relaxed structure and formation energy", "method": {"name": "r²SCAN", "program": "dft", "known_error": "On magnetic metals in our tests, it missed measured formation enthalpies by 0.08 eV per atom and volumes by 2% on average. Its competing phases and elements may have used any of our builds. Put on one zero, their energies agreed within 0.13 meV per atom in nine of ten, but about one magnetic run in fifty ended in another state."}, "notes": ["A learned potential took the relaxation's first steps, and DFT finished it. No distortion of lower symmetry was looked for, except any that an order of spins or orbitals brings, so the crystal may be unstable against one.", "The hull is built from a list of measured and predicted phases of these elements, in the same method. Most of those were relaxed by a learned potential and then loosely by DFT, which in a few left the potential's cell as it was.", "In our tests the cohesive energies of 22 transition metals missed by 0.4 eV per atom on average, and a compound carries its elements' errors in proportion.", "The states at the Fermi level are averaged over about 0.1 eV.", "The formation energy is relative to ferromagnetic fcc Co (lower in r²SCAN than its usual form), hcp Ru and α-Ga.", "r²SCAN puts the magnetic metals Cr, Fe and Co too low in energy beside many of their compounds, so one that has been made can seem unstable, most of all where that element is among its competing phases. In our tests, the formation energies of CoSb, Co₂P, Zr₂Co, HfCo₂, FeGe, FeSi and Cr₃Si lay about 0.1 to 0.2 eV per atom above measured ones, but those of Pt's alloys with Cr or Fe (CrPt₃, FePt, FePt₃ and Fe₃Pt) lay about as far below.", "r²SCAN can give a metal moments that are too large, or that the real one lacks, and can choose the wrong order."], "caution": "Some of these results are doubtful; see the notes after them.", "structure": {"cell": {"a": 2.959, "c": 5.787}, "sites": [["Co", "1a", 0, 0, 0], ["Ru", "1b", 0, 0, 0.5], ["Ga", "2h", 0.5, 0.5, 0.2416]], "relaxed_in": "r²SCAN", "before_relaxation": {"source": "a calculated one from the Open Quantum Materials Database", "space_group": "P4/mmm", "cell": {"a": 2.967, "c": 5.865}, "sites": [["Co", "1a", 0, 0, 0], ["Ru", "1b", 0, 0, 0.5], ["Ga", "2h", 0.5, 0.5, 0.2405]]}}, "values": {"formation_energy_eV_per_atom": -0.255, "energy_above_hull_meV_per_atom": 74, "cohesive_energy_eV_per_atom": 4.43, "band_gap_eV": 0.0, "states_at_fermi_level_per_eV_per_atom": 0.43, "unenhanced_sommerfeld_coefficient_mJ_per_K2_per_mol_of_atoms": 1.02, "density_g_per_cm3": 9.81, "volume_Å3_per_atom": 12.67, "magnetic_order": "antiferromagnetic", "kind_of_order_is_decided_in_this_method": true, "net_moment_μB_per_formula_unit": 0.0, "dimensions_of_bonding": 3, "is_polar": false, "nearest_neighbours_Å": {"Co–Ga": 2.52, "Ru–Ga": 2.57}, "neighbours": {"Co": "8 Ga at 2.52 Å, 2 Ru at 2.89 Å and 4 Co at 2.96 Å", "Ru": "8 Ga at 2.57 Å, 2 Co at 2.89 Å and 4 Ru at 2.96 Å", "Ga": "4 Co at 2.52 Å, 4 Ru at 2.57 Å and 6 Ga (1 at 2.80, 4 at 2.96 and 1 at 2.99 Å)"}, "lowest_mixture_of_other_formulas": [{"formula": "RuGa2", "space_group": "Fddd", "share_of_atoms": 0.75, "formation_energy_eV_per_atom": -0.439, "structure_is_from": "the Materials Project"}, {"formula": "Co", "share_of_atoms": 0.25}], "energy_above_that_mixture_meV_per_atom": 74}, "notes_on_the_results": {"notes": ["Another structure of this formula, one from the Materials Project in space group Fm-3m, lies 12 meV per atom below the crystal. That structure has a formation energy of −0.267 eV per atom and 12.5 Å³ per atom, and is listed with 4 atoms in its primitive cell. On its own mesh of k-points, that structure's gap is zero in r²SCAN.", "In its magnetic order, a distortion strains the crystal by up to 0.9%, which is averaged out in the structure that is given."]}, "run_times": {"relaxation_and_ground_state": ["The learned potential PET-OMat, first guess at the structure, which DFT may not use (4 atoms): 8 s on 4 vCPUs (Intel Xeon).", "r²SCAN single point, 10 runs: from 5 s (4 atoms, 576 k-points, light settings) to 32 s (16 atoms, 144 k-points, spin-polarised, light settings) on 4 vCPUs (AMD EPYC), summing to 2.4 min.", "r²SCAN single point (8 atoms, 864 k-points, spin-polarised): 15 s on 16 vCPUs (AMD EPYC).", "r²SCAN relaxation (4 atoms, 810 k-points, spin-polarised, 6 steps): 16 s on 4 vCPUs (AMD EPYC).", "r²SCAN relaxation, 3 runs (spin-polarised): from 14 s (8 atoms, 400 k-points, 5 steps) to 19 s (8 atoms, 864 k-points, 4 steps) on 16 vCPUs (AMD EPYC), summing to 50 s.", "r²SCAN single point (8 atoms, 288 k-points, spin-polarised, light settings): 16 s on 4 vCPUs (AMD EPYC).", "r²SCAN single point with band energies (8 atoms, 864 k-points, bands at 328 k-points, spin-polarised): 22 s on 16 vCPUs (AMD EPYC).", "Together these used 35 vCPU-minutes."]}}